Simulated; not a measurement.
{"formula": "CeCr2Al20", "space_group": "Fd-3m", "property": "orbital make-up of the electronic states", "method": {"name": "r²SCAN, with Löwdin's projections of the states", "program": "our DFT code", "known_error": "In our tests on 61 crystals, our DFT code and VASP agreed within 0.05 eV on a centre and 1 point on a share nine times in ten, but another choice of orbitals often changes a share by 10 to 60% of itself, and typically moves a centre by 0.1 eV, or by 0.3 for an early metal's d and 0.7 for a metal's p."}, "notes": ["Our DFT code projects the states on free atoms' orbitals, made orthogonal by Löwdin's method, and our own script averages over energy, so counts and shares are approximate.", "A shell's centre is the mean energy of the middle 80% of its filled states, over all its element's atoms, and its marks are the means around their 10% and 90% points. Its count includes its share of the bonds, so a formally empty shell has one too.", "Energies are from the Fermi level, and states are counted down to −12 eV, or −17 for Ce 5d, Cr 3d and Al 3p. A shell may have gaps between its marks, so its centre is a mean and needn't be a level. Weight in a distant band can pull a mark far out, and the centre too.", "Densities of states are of both spins, and are converged to about 5%, except beside narrow peaks and in dips. Those at the Fermi level are averaged over about 0.1 eV, so beside a steep edge they take in its tail.", "The rest of the states lies in shells that aren't named, such as most elements' outer s, or in no orbital, as between the atoms. Most metals' empty p shells aren't projected on, so their neighbours' counts and shares take in part of that weight.", "The d shell of Ce is wide enough to take in part of the neighbours' states, so its weight in the filled states and at the Fermi level can be too high.", "These states are calculated without spin–orbit coupling, which would split Ce 4f.", "The remaining notes are on the crystal's structure and ground state.", "r²SCAN leaves the 4f electron of trivalent Ce at the Fermi level, which can make an insulator a metal. A partly filled 4f shell has several states in r²SCAN, and a calculation can end in one that is up to 0.1 eV per atom above the lowest.", "r²SCAN can give a metal moments that are too large, or that the real one lacks, and can choose the wrong order."], "values": {"filled_shells": {"Ce 5d": {"electrons_per_atom": 2.9, "centre_eV": -3.08, "lower_mark_eV": -6.3, "upper_mark_eV": -0.7}, "Ce 4f": {"electrons_per_atom": 1.2, "centre_eV": -0.51, "lower_mark_eV": -1.8, "upper_mark_eV": -0.1}, "Cr 3d": {"electrons_per_atom": 5.6, "centre_eV": -2.24, "lower_mark_eV": -4.5, "upper_mark_eV": -0.5}, "Al 3p": {"electrons_per_atom": 2.1, "centre_eV": -4.31, "lower_mark_eV": -8.7, "upper_mark_eV": -1.0}}, "states_at_the_fermi_level_per_eV_per_atom": 0.46, "mean_states_per_eV_per_atom_in_ranges_from_the_fermi_level": {"−1.5 to 0 eV": 0.38, "−0.3 to 0 eV": 0.45, "0 to 0.3 eV": 0.47, "0 to 1.5 eV": 0.76}, "shares_at_the_fermi_level_percent": {"Al 3p": 40, "Ce 4f": 19, "Cr 3d": 16, "Ce 5d": 5, "the rest": 20}, "states_at_the_fermi_level_per_eV_per_atom_of_its_element": {"Ce 5d": 0.52, "Ce 4f": 2.05, "Cr 3d": 0.86, "Al 3p": 0.21}}, "structure": {"origin_choice": 2, "cell": {"a": 14.375}, "sites": [["Ce", "8a", 0.125, 0.125, 0.125], ["Cr", "16d", 0.5, 0.5, 0.5], ["Al", "16c", 0, 0, 0], ["Al", "48f", 0.4894, 0.125, 0.125], ["Al", "96g", 0.0584, 0.0584, 0.3263]], "relaxed_in": "r²SCAN", "starting_structure": "a measured one from the Crystallography Open Database"}, "ground_state": {"method": "r²SCAN", "program": "our DFT code", "energy_above_hull_meV_per_atom": 0, "magnetic_order": "ferromagnetic"}, "notes_on_the_results": {"notes": ["Within 1.5 eV of the Fermi level the density of states, per eV and atom and averaged over about 0.1 eV, is highest (1.24) at +0.75 eV. Within 1.5 eV of the Fermi level it is lowest (0.25) at −1.10 eV."]}, "run_times": {"this_property": ["Our DFT code, r²SCAN single point with density of states (46 atoms, 5×5×5 k-mesh, 8×8×8 k-mesh for the density of states, spin-polarised): 2.0 min on 16 vCPUs (AMD EPYC)."]}}